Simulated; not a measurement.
{"formula": "GaSe", "space_group": "R3m", "property": "point defect", "of": {"defect": "O on Se's site", "site": ["Se", "3a", 0, 0, 0.2853]}, "method": {"name": "r²SCAN+rVV10 supercell at one k-point, searched from several starting structures in PBEsol, corrected for its size, and set against HSE06's band edges, with the energies of the states that are stable or nearly so from a larger supercell of 128 atoms", "program": "VASP 6.6.1, with our DFT code for the band edges and the permittivity, and pydefect 0.10.1 for the correction", "known_error": "This sort of defect wasn't checked systematically, but donors' levels deeper than 0.1 eV were 0.4 eV from measured ones on average, and anion vacancies' 0.6 eV; formation energies were 0.5 eV off for Schottky and Frenkel pairs, nearly all in halides, and a like calculation of neutral oxygen vacancies was 0.8 eV off; those tests had no larger supercell."}, "notes": ["O₂ is taken as no richer than at 1000 K and 1 bar, and all else is at 0 K.", "The remaining notes are on the crystal's structure and ground state.", "The gap in r²SCAN+rVV10 is typically 20 to 30% too narrow, by our tests."], "caution": "Some of these results are doubtful; see the notes after them.", "values": {"host_band_gap_eV": 1.84, "stable_charges": [0], "transition_levels": [], "formation_energy_with_fermi_level_at_valence_band_top_eV": {"0": 0.92, "-1": 3.08, "-2": 4.82}, "formation_energy_with_fermi_level_in_mid_gap_eV": 0.92, "growth_for_these_energies": {"favours_the_defect": "most", "chemical_potentials_from_elements_at_0_K_eV": {"O": -3.59, "Se": -1.35}, "in_equilibrium_with": ["solid GaO from our own calculations"]}}, "structure": {"cell": {"a": 3.755, "c": 24.09}, "sites": [["Ga", "3a", 0, 0, 0], ["Ga", "3a", 0, 0, 0.1009], ["Se", "3a", 0, 0, 0.2853], ["Se", "3a", 0, 0, 0.4823]], "relaxed_in": "r²SCAN+rVV10", "starting_structure": "a calculated one from the Materials Project"}, "ground_state": {"method": "r²SCAN+rVV10", "program": "our DFT code", "energy_above_hull_meV_per_atom": 0, "magnetic_order": "none"}, "notes_on_the_results": {"notes": ["Charges from +2 to −2 were calculated, in a supercell of 48 atoms whose images lie 11.2 Å apart. There, at one mean-value k-point, away from Γ, VASP relaxed 32 defect structures with PBEsol, and then, with r²SCAN+rVV10, the best at each charge that the defect held. A relaxation stops, often at its first step in the second functional, once it is predicted to gain under 4 meV more in the first or 8 meV in the second, and that gain is counted. One that runs out of steps may have up to 50 meV left. The size correction (after Kumagai and Oba) uses a static permittivity of 6.1 to 10.4 by axis. Each of two sites of Se had its own search through the charges. The numbers here are for the site Se1, on which the defect costs least in r²SCAN+rVV10, to within 0.1 eV, in mid-gap.", "Aligned by the mean electrostatic potential, HSE06's valence-band top lies 0.18 eV below r²SCAN+rVV10's, and its conduction-band bottom 0.26 eV above r²SCAN+rVV10's, whose gap is 1.40 eV with the supercell's settings. Unless it is said below, a deep level stays put while those edges move, so its depth changes by that edge's shift.", "With r²SCAN+rVV10, VASP also relaxed the states that are stable or nearly so in a larger supercell, of 128 atoms whose images lie 15.0 Å apart, and corrected them likewise. That changed their energies by −0.02 eV at 0 and +0.10 eV at −2. The results include those changes, while the structures and any other state's energy are the first cell's. Counting from the valence-band top, the first cell alone gave no level in the gap.", "The defect is neutral at every Fermi level, with no level in the gap. No negative state was found to be stable in the gap (though the crossing (0/−2) lies only 0.10 eV inside the conduction band).", "At a charge of 0, it has 3 Ga at 1.98 Å, where Se had 3 Ga at 2.46 Å, and lies 0.7 Å off the site.", "At a charge of −2 it or the atoms near it can rearrange, but the best such structure that was found misses being stable by 0.21 eV where it comes nearest: it has 3 Ga at 1.87 to 2.04 Å, where Se had 3 Ga at 2.46 Å, and lies 0.6 Å off the site.", "The levels on the other site are only for information, and are from r²SCAN+rVV10's energies in the first supercell, counted from HSE06's valence-band top. On Se2 it costs 0.01 eV more in mid-gap, and has no level in the gap.", "With the Fermi level at the valence-band top, the formation energy is 5.39 eV at a charge of +2. By these runs that charge is never stable, and in a larger cell the defect may not keep it.", "At a charge of −1, where it isn't stable, the last carriers may be the band's own, which only so small a cell holds near the defect. An electron that might trap itself beside it wasn't sought. Only the nearest neighbours are listed, so longer bonds may be left out. An element's sites are numbered in the order in which the structure lists them."]}, "run_times": {"this_property": ["Our DFT code, r²SCAN single point, 2 runs (4 atoms): 5 s (100 k-points) and 12 s (400 k-points) on 4 vCPUs.", "Our DFT code, r²SCAN single point with band energies, 4 runs (4 atoms): from 7 s (100 k-points, bands at 25 k-points) to 11 s (100 k-points, bands at 80 k-points) on 4 vCPUs, summing to 36 s.", "Our DFT code, HSE06 single point with band energies (4 atoms, 196 k-points, bands at 2 k-points): 23 s on 16 vCPUs (AMD EPYC).", "Our DFT code, r²SCAN DFPT Γ-point phonons, permittivity and Born charges with their ground state (4 atoms, 256 k-points, 864-point k-mesh for the density and further k-points of its own for the field's response): 31 s on 16 vCPUs (AMD EPYC).", "pydefect, finite-size charge corrections, 35 runs: 2 to 4 s each on 4 vCPUs, summing to 92 s.", "Its runs, timed or not, include those on the perfect crystal, and any on an element, but not those behind its hull of competing phases."]}}